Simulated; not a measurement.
{"formula": "Bi2Te3", "space_group": "R-3m", "property": "a dopant's or impurity's charge states, levels and formation energy", "of": {"defect": "interstitial As"}, "series": ["Guests between the atoms in Bi2Te3 (R-3m)", "As between the atoms in different crystals"], "results": {"r²SCAN+rVV10": {"method": {"name": "r²SCAN+rVV10 supercell at one k-point, searched from several starting structures in PBEsol, corrected for its size, and set against HSE06's band edges, with the energies of the states that are stable or nearly so from a larger supercell of 95 atoms at four k-points", "program": "VASP 6.6.1 for the supercells and the alignment of the band edges, and our DFT code for the host's permittivities, gap in HSE06 and competing phases, with our own scripts for the search, the relaxations and the size correction", "known_error": "As it's run here, against 10 measured levels of interstitials (all in Si or Ge), this method was 0.08 eV off on average, or 7% of the gap (18% at worst), where guessing mid-gap is 27% off. Any that it didn't find in the gap (2) count as at its edge. That passed our mark. For impurities of all sorts it missed our pass mark in Ge, since it lacked over a fifth of the levels and it often mistook the change from one guest to another: 29 levels were 24% of the gap off on average, and mostly too high. The tests of the method as it's run here weren't blind: the calculation, and our rules for which values count, were refined after results on those cases had been seen, though nothing was fitted to them. Formation energies were checked only for 8 interstitial 3d metals in Si, and were 0.43 eV (16%) from measured ones on average, and mostly too low.", "formation_energies": "They are VASP's, all lowered by 0.02 eV, which is our DFT code's difference from it on single points at a charge of +3, each with its own elements. That is because VASP's PAW files here are lighter."}, "values": {"host_band_gap_in_HSE06_eV": 0.84, "stable_charges": [3, -1], "further_charges_may_be_stable": true, "transition_levels": [{"charges": "+3/-1", "above_valence_band_eV": 0.54, "below_conduction_band_eV": 0.3}], "formation_energy_with_fermi_level_at_valence_band_top_eV": {"+3": 0.42, "+2": 1.02, "+1": 1.5, "0": 2.06, "-1": 2.57}, "formation_energy_with_fermi_level_in_mid_gap_eV": 1.68, "growth_for_these_energies": {"favours_the_defect": "most", "chemical_potentials_from_elements_at_0_K_eV": {"As": 0.0}, "in_equilibrium_with": ["elemental As"]}}, "bader_charges": {"method": "Bader's partition of r²SCAN+rVV10's density in our DFT code, on VASP's structures and spins, in units of e. They are usually much smaller than formal charges.", "by_the_cell's_charge": {"+3": {"guest": 0.27, "nearest_neighbours": [{"element": "Bi", "count": 2, "mean_charge": 0.79, "in_the_perfect_crystal": 0.74}, {"element": "Te", "count": 6, "mean_charge": -0.35, "in_the_perfect_crystal": -0.42}]}, "−1": {"guest": -0.32, "nearest_neighbours": [{"element": "Bi", "count": 2, "mean_charge": 0.67, "in_the_perfect_crystal": 0.74}, {"element": "Te", "count": 1, "mean_charge": -0.26, "in_the_perfect_crystal": -0.42}]}}}, "second_code": {"method": "Our DFT code repeated the stable states in r²SCAN+rVV10 as single points on VASP's structures and spins, with its own PAW files and its own energies of the elements. It then searched each for a lower electronic state, with the spin free and the atoms held. The structures, the band edges, any change in a larger supercell and any hydrogen-like estimate are taken from the first calculation, so those aren't checked.", "levels_above_valence_band": {"(+3/−1)": {"VASP_eV": 0.54, "dft_eV": 0.54, "difference_as_percent_of_the_gap": -0.4}}, "formation_energy_from_the_elements_in_mid_gap": {"VASP_eV": 1.7, "dft_eV": 1.68, "difference_as_percent": -0.9}, "search_by_charge": {"+3": "It found no state more than 0.05 eV lower.", "−1": "It found no state more than 0.05 eV lower."}}}, "HSE06": {"method": {"name": "HSE06 supercell at one k-point, with the atoms relaxed from where r²SCAN+rVV10 left them after a search in PBEsol, and corrected for its size, with r²SCAN+rVV10's changes of energy in a larger supercell of 95 atoms at four k-points", "program": "Our DFT code, after the semilocal runs in VASP 6.6.1, with our own scripts for the search, the relaxations and the size correction", "known_error": "As it's run here, against 9 measured levels of interstitials (all in Si or Ge), this method was 0.13 eV off on average, or 12% of the gap (28% at worst), where guessing mid-gap is 26% off. Any that it didn't find in the gap (2) count as at its edge. That missed our pass mark, since it lacked over a fifth of the levels. It gave no value for 1 more. For impurities of all sorts it missed our pass mark in Ge, since it lacked over a fifth of the levels and it often mistook the change from one guest to another: 30 levels were 24% of the gap off on average, and mostly too high. The tests of the method as it's run here weren't blind: the calculation, and our rules for which values count, were refined after results on those cases had been seen, though nothing was fitted to them."}, "values": {"host_band_gap_eV": 0.86, "stable_charges": [3, -1], "further_charges_may_be_stable": true, "transition_levels": [{"charges": "+3/-1", "above_valence_band_eV": 0.53, "below_conduction_band_eV": 0.33}]}}, "DD-RSH-CAM": {"method": {"name": "DD-RSH-CAM supercell at one k-point, with the atoms relaxed from where r²SCAN+rVV10 left them after a search in PBEsol, and corrected for its size, with r²SCAN+rVV10's changes of energy in a larger supercell of 95 atoms at four k-points", "program": "Our DFT code, after the semilocal runs in VASP 6.6.1, with our own scripts for the search, the relaxations and the size correction", "known_error": "As it's run here, against 9 measured levels of interstitials (all in Si or Ge), this method was 0.23 eV off on average, or 20% of the gap (54% at worst), and mostly too high, where guessing mid-gap is 26% off. Any that it didn't find in the gap (2) count as at its edge. That missed our pass mark, since it lacked over a fifth of the levels. It gave no value for 1 more. For impurities of all sorts it missed our pass mark in Ge, since it lacked over a fifth of the levels and it often mistook the change from one guest to another: 30 levels were 23% of the gap off on average, and mostly too high. The tests of the method as it's run here weren't blind: the calculation, and our rules for which values count, were refined after results on those cases had been seen, though nothing was fitted to them."}, "values": {"host_band_gap_eV": 0.7, "stable_charges": [3, -1], "further_charges_may_be_stable": true, "transition_levels": [{"charges": "+3/-1", "above_valence_band_eV": 0.42, "below_conduction_band_eV": 0.27}]}}}, "formation_energy_from_the_elements_in_mid_gap": {"about": "The guest comes from its element at 0 K, and any atom that it replaces returns to its own, so no compound limits their chemical potentials. The Fermi level is in the middle of HSE06's gap, and each method has its own lowest charge there. The elements have r²SCAN's structures and magnetic orders in each method, but for weak moments and moves worth under 0.05 eV, and any change that r²SCAN found in a larger supercell is added in each. Unless it's noted otherwise, the r²SCAN and rev-vdW-DF2 values are VASP's, shifted by our DFT code's difference from it on single points in r²SCAN. The HSE06 value comes from the same code and supercells as its levels, with no dispersion forces. The rev-vdW-DF2 value comes from single points in VASP on r²SCAN's structures and spins, at each charge within 0.5 eV of the lowest in r²SCAN. HSE06's and rev-vdW-DF2's formation energies haven't been checked against measurements.", "r²SCAN+rVV10": {"program": "VASP, shifted towards our DFT code", "charge": 3, "energy_eV": 1.68}, "HSE06": {"program": "our DFT code", "charge": 3, "energy_eV": 1.7, "by_charge_with_fermi_level_at_valence_band_top_eV": {"+3": 0.4, "−1": 2.54}}, "rev-vdW-DF2": {"program": "VASP, shifted towards our DFT code", "charge": 3, "energy_eV": 1.41}, "agreement": {"on_the_sign": "they agree", "spread_eV": 0.29, "spread_as_percent_of_the_mean_size": 18}}, "explaining_quantities": {"about": "These are for the first supercell, and the charges that came out stable, except those whose energy is only an estimate. Each functional relaxes from the last one's structure, and stops once it's predicted to gain under 8 meV more (16 in r²SCAN, after its first step), so distances may be a few hundredths of an Å off its own minimum, or still the last one's. One k-point can split bonds that should be equal, by as much as 6% for a soft centre in a narrow gap, and so a splitting of that size doesn't show a real distortion. A guest's move off its site may be false too. Orbitals are Kohn–Sham ones at the supercell's one k-point, which misses the band edges, and count from that functional's own valence-band top with no correction for the cell's charge, so they aren't transition levels. The nearest atoms needn't all be bonded.", "host_band_edges_on_r²SCAN+rVV10's_structure_with_the_mean_potentials_aligned": {"r²SCAN+rVV10": {"valence_band_top_eV": 0.0, "conduction_band_bottom_eV": 0.66}, "HSE06": {"valence_band_top_eV": -0.18, "conduction_band_bottom_eV": 0.66}}, "host_static_permittivity_in_r²SCAN_principal_values": [23.5, 102.9, 102.9], "r²SCAN+rVV10": {"moments_and_shares": "within VASP's atomic spheres", "by_charge": {"+3": {"no_atom_moved_in_this_functional": true, "nearest_atoms_Å": {"Te": [2.89, 2.91, 2.91, 2.93, 2.93, 2.94], "Bi": [3.49, 3.49]}, "largest_move_of_a_host_atom_Å": 0.32, "the_cell's_moment_μB": 0, "highest_filled_orbital": {"eV": -0.34, "percent_on_the_guest": 1}, "lowest_empty_orbital": {"eV": 0.71, "percent_on_the_guest": 17}}, "-1": {"nearest_atoms_Å": {"Te": [2.53, 3.29], "Bi": [2.77, 2.77]}, "largest_move_of_a_host_atom_Å": 1.11, "the_cell's_moment_μB": 0, "highest_filled_orbital": {"eV": 0.29, "percent_on_the_guest": 7}, "lowest_empty_orbital": {"eV": 1.11, "percent_on_the_guest": 1}}}}, "HSE06": {"moments_and_shares": "Hirshfeld's and Voronoi's, in our DFT code", "by_charge": {"+3": {"nearest_atoms_Å": {"Te": [2.88, 2.9, 2.9, 2.91, 2.92, 2.92], "Bi": [3.51, 3.51]}, "largest_move_of_a_host_atom_Å": 0.33, "the_cell's_moment_μB": 0, "highest_filled_orbital": {"eV": -0.32, "percent_on_the_guest": 1}, "lowest_empty_orbital": {"eV": 1.03, "percent_on_the_guest": 16}}, "-1": {"nearest_atoms_Å": {"Te": [2.52, 3.33], "Bi": [2.75, 2.76]}, "largest_move_of_a_host_atom_Å": 1.16, "the_cell's_moment_μB": 0, "highest_filled_orbital": {"eV": 0.29, "percent_on_the_guest": 9}, "lowest_empty_orbital": {"eV": 1.39, "percent_on_the_guest": 1}}}}, "DD-RSH-CAM": {"moments_and_shares": "Hirshfeld's and Voronoi's, in our DFT code", "by_charge": {"+3": {"nearest_atoms_Å": {"Te": [2.88, 2.9, 2.9, 2.91, 2.92, 2.92], "Bi": [3.5, 3.5]}, "largest_move_of_a_host_atom_Å": 0.33, "the_cell's_moment_μB": 0, "highest_filled_orbital": {"eV": -0.35, "percent_on_the_guest": 1}, "lowest_empty_orbital": {"eV": 0.85, "percent_on_the_guest": 14}}, "-1": {"nearest_atoms_Å": {"Te": [2.53, 3.32], "Bi": [2.77, 2.77]}, "largest_move_of_a_host_atom_Å": 1.14, "the_cell's_moment_μB": 0, "highest_filled_orbital": {"eV": 0.25, "percent_on_the_guest": 8}, "lowest_empty_orbital": {"eV": 1.21, "percent_on_the_guest": 1}}}}}, "structure": {"host": {"relaxed_in": "r²SCAN+rVV10", "relaxed_by": "our DFT code", "cell": {"a": 4.395, "c": 31.38}, "sites": [["Bi", "6c", 0, 0, 0.3984], ["Te", "3a", 0, 0, 0], ["Te", "6c", 0, 0, 0.2137]], "starting_structure": "a measured one from the Crystallography Open Database"}, "defect_in_r²SCAN+rVV10": {"supercell_vectors_Å": [[-10.987, 3.806, 0.0], [-2.197, 6.344, -10.46], [-2.197, -8.881, -10.46]], "the_16_nearest_atoms_from_the_guest_by_charge_Å": {"+3": [["Te", 2.07, -1.37, -1.48], ["Te", -2.16, -1.23, -1.5], ["Te", 2.14, 1.26, 1.51], ["Te", -2.09, 1.39, 1.5], ["Te", -0.03, -2.46, 1.6], ["Te", 0.0, 2.48, -1.58], ["Bi", -0.05, -0.01, -3.49], ["Bi", 0.03, 0.04, 3.49], ["Te", 4.38, 2.52, -1.34], ["Te", -4.4, -2.49, 1.36], ["Te", 4.43, -2.5, 1.41], ["Te", -4.45, 2.52, -1.4], ["Te", -0.05, -5.14, -1.39], ["Bi", 4.35, 0.06, -3.07], ["Bi", -4.37, -0.02, 3.08], ["Te", 0.03, 5.16, 1.4]], "-1": [["Te", 2.05, 1.15, 0.93], ["Bi", -1.03, 1.99, -1.63], ["Bi", 1.16, -1.85, -1.7], ["Te", -0.98, -3.14, 0.12], ["Te", -0.8, -0.4, 3.23], ["Te", -3.3, 0.84, 0.15], ["Te", -1.01, -0.4, -3.69], ["Bi", -3.17, -1.72, -1.59], ["Bi", 3.64, 2.13, -1.39], ["Te", 3.34, -2.96, 0.16], ["Te", -0.81, 4.44, 0.27], ["Te", 1.37, 3.45, 3.15], ["Te", 3.7, -0.59, 3.25], ["Te", 1.36, 3.28, -3.48], ["Te", 3.38, -0.4, -3.62], ["Te", 1.26, -4.18, 3.04]]}}}, "notes": {"on all the methods": ["Charges from +3 to −3 were calculated, in a supercell of 50 atoms whose images lie 11.6 Å apart. There, at one mean-value k-point, away from Γ, VASP relaxed 115 defect structures with PBEsol, and then, with r²SCAN+rVV10, the best at each charge that the defect held. A relaxation stops, often at its first step in the second functional, once it is predicted to gain under 4 meV more in the first or 8 meV in the second (16 after its first step), and that gain is counted. One that runs out of steps may have up to 50 meV left. The size correction (after Kumagai and Oba) uses a static permittivity of 23 to 103 by axis. Of the structures in PBEsol, 60 began from random places, at charges of +3, +2, +1, 0 and −1. Where PBEsol left other forms near the best there, the lowest few were relaxed in r²SCAN+rVV10 too. Last, six in PBEsol began from the best structure of a nearby charge, which led to a lower state at a charge of −3. That stage, with its finds carried to nearby charges, lowered the first supercell's own state by 0.38 eV at +1, 0.12 eV at 0 and 0.24 eV at −3. Since the first supercell's size can decide between close structures, one more of them, at a charge of −1, was relaxed in r²SCAN+rVV10 in a larger one too. No clearly lower state came of that.", "Only its likeliest places and some random ones were calculated, so a lower one may have been missed.", "A guest that takes a host atom's site, and leaves that atom between the others, can count as this defect too, but the search often misses such forms. The values aren't compared with those of the two as separate defects, which may cost less.", "Only the nearest neighbours are listed, so longer bonds may be left out.", "Every value leaves out spin–orbit coupling, which in r²SCAN+rVV10 narrows the host's gap by 0.60 eV (88%).", "The host was relaxed with its symmetry kept. On a coarser k-mesh that both codes took, VASP's gap with the supercell's PAW files differs from our DFT code's in HSE06 by −0.060 eV (−7.1%), and in DD-RSH-CAM by −0.023 eV (−3.4%). The conduction-band bottom is set by our DFT code's gap, so depths below it from VASP's cells would change by as much against VASP's own.", "DD-RSH-CAM's share of exact exchange comes from the electronic permittivity in r²SCAN, and wasn't made self-consistent. Fitted to the screening in the random-phase approximation on r²SCAN's bands, its inverse range is 1.16 Å⁻¹.", "Spin–orbit coupling closes the host's gap in r²SCAN, or nearly does, and may invert its bands, so that gap's change may understate how far the edges move.", "The search can still miss a lower structure. In 91 settled defects of a random sample, twelve further random starting structures at each charge that they held lowered the least energy at some Fermi level by over 0.1 eV in 11, in r²SCAN's first supercell. The median of those falls was 0.4 eV (17% of the gap), and the largest 1.9 eV. Counting unstable charges too, 27 of 424 states fell by over 0.1 eV. This record's values include no such further random structures.", "At a charge of +1, 0 and −3, the search's last stage replaced its earlier state, for a gain of under 0.5 eV. That earlier state could still be the lower in a larger supercell or a hybrid.", "To scale any error here, 0.1 eV is 12% of this crystal's gap in HSE06. The tests and other runs of ours that the methods' notes cite mostly used earlier builds of the programs."], "on r²SCAN+rVV10": ["Aligned by the mean electrostatic potential, HSE06's valence-band top lies 0.18 eV below r²SCAN+rVV10's, and its conduction-band bottom level with r²SCAN+rVV10's, whose gap is 0.66 eV with the supercell's settings. Unless it is said below, a deep level stays put while those edges move, so its depth changes by that edge's shift.", "With r²SCAN+rVV10, VASP also relaxed the states that are stable or nearly so in a larger supercell, of 95 atoms whose images lie 15.2 Å apart, and corrected them likewise. That changed their energies by +0.02 eV at +3, −0.11 eV at +2, +0.04 eV at +1, −0.08 eV at 0 and −0.21 eV at −1. In that cell they and the perfect crystal were last relaxed with four k-points in place of one, which by itself changed their energies by up to 0.21 eV. The results include those changes, while the structures and the relaxation that follows a capture are the first cell's. Any other charge takes the change of the nearest one that was repeated. Counting from the valence-band top, the first cell alone gave (+3/+1) at 0.53 eV; (+1/−1) at 0.66 eV.", "The level (+3/−1) takes more than one electron at once, but there the charge +2 lies 0.06 eV higher, +1 lies 0.00 eV higher and 0 lies 0.02 eV higher, so near that a negative U isn't shown.", "At a charge of −1, it has 1 Te at 2.53 Å and 2 Bi at 2.77 Å, and one Te atom has moved 1.1 Å away from it, and two Te have formed a bond of 3.26 Å. At a charge of +3, it has 6 Te at 2.89 to 2.94 Å and 2 Bi at 3.49 Å.", "At a charge of +1 it or the atoms near it can rearrange, but the best such structure that was found misses being stable by 0.00 eV where it comes nearest: it has 4 Te at 2.60 to 3.12 Å and 1 Bi at 2.85 Å, and one Te atom has moved 0.8 Å away from it.", "At a charge of −1 the defect can capture a hole from the valence-band top, which frees 0.52 eV. Its luminescence isn't settled, since too much of its relaxation depends on how the final state lies in the supercell. The atoms then rearrange, by 22.9 amu^½ Å in mass-weighted distance. An atom moves by 1.5 Å or more, even to the nearest copy of the final structure. Any error in HSE06's gap passes into these energies. The two charges' structures weren't found in matching places and orientations, and copies that are alike in the crystal can differ in energy in this supercell at its one k-point. So the final state was relaxed again from its copy nearest the initial structure, and ended 0.08 eV higher. This capture is at the level (0/−1), 0.52 eV above the valence-band top and 0.33 eV below the conduction-band bottom. That isn't among the levels above, since the state at a charge of 0 misses being stable by 0.02 eV where it comes nearest. In that state, with one unpaired electron and 40% of the atoms' spin on one As, it has 3 Te at 2.58 to 3.14 Å and 1 Bi at 2.77 Å, and one Te atom has moved 0.8 Å away from it.", "The search stops at a charge of +3, though the defect may have more electrons to lose. So a level may be missing, and the formation energy too high where the Fermi level is low.", "At a charge of −3, where it isn't stable, the last carriers may be the band's own, which only so small a cell holds near the defect.", "The chemical potentials rest on energies at 0 K in r²SCAN+rVV10, by our DFT code, of the elements, the host and any competing phases, each relaxed within its symmetry and searched for lower magnetic states in small cells. Those phases were picked from lists of known and predicted crystals by earlier calculations and learned potentials' estimates, so one may have been missed. Unmeasured cells that seem to be only the host with a little of the guest weren't counted."], "on HSE06": ["Our DFT code then relaxed the perfect cell and seven of the defect's structures in HSE06, on the same lattice but without dispersion forces. The perfect cell's atoms moved by up to 0.03 Å, which gained 0.03 eV, and the defect's structures were given the same moves beforehand. The valence-band top and the gap of 0.86 eV are HSE06's by our DFT code for the crystal's own cell, whose atoms were relaxed likewise, but on a k-mesh and with its symmetry kept. That widened the gap by 0.02 eV.", "At each structure's end our DFT code searched for a lower electronic state, with the net spin free. The atoms were held in that search, so it can miss a state that is lower only once they have moved. For the states that count it found none more than 0.03 eV lower.", "With r²SCAN+rVV10, VASP also relaxed the states that are stable or nearly so in a larger supercell, of 95 atoms whose images lie 15.2 Å apart, and corrected them likewise. That changed their energies by +0.02 eV at +3, −0.11 eV at +2, +0.04 eV at +1, −0.08 eV at 0 and −0.21 eV at −1. In that cell they and the perfect crystal were last relaxed with four k-points in place of one, which by itself changed their energies by up to 0.21 eV. HSE06 wasn't run in that cell, and its energies at those charges are given the same changes. Any other charge takes the change of the nearest one that was repeated.", "As the Fermi level rises through the gap, the defect's charge goes from +3 to −1. (+3/−1) lies 0.53 eV above the valence-band top and 0.33 eV below the conduction-band bottom. It takes more than one electron at once (negative U), and there the charge +2 lies 0.11 eV higher, +1 lies 0.02 eV higher and 0 lies 0.07 eV higher.", "Counting from the valence-band top, the study from r²SCAN+rVV10's energies, in HSE06's gap of 0.84 eV on r²SCAN's structure, has (+3/−1) at 0.54 eV.", "At a charge of −1, it has 1 Te at 2.52 Å and 2 Bi at 2.76 Å, and one Te atom has moved 1.2 Å away from it, and two Te have formed a bond of 3.29 Å. At a charge of +3, it has 6 Te at 2.88 to 2.92 Å and 1 Bi at 3.51 Å.", "At a charge of +1 it can rearrange, but the best such structure that was found misses being stable by 0.02 eV where it comes nearest: it has 4 Te at 2.59 to 3.13 Å and 1 Bi at 2.84 Å, and one Te atom has moved 0.8 Å away from it.", "The defect's own relaxation in HSE06 gained 0.03 eV at +3, 0.02 eV at +2, 0.02 eV at +1, 0.03 eV at 0, 0.02 eV at −1 and 0.06 eV at −3.", "The following capture's numbers are only for information, and aren't settled, since one of its two states isn't counted as stable. At a charge of −1 the defect can capture a hole from the valence-band top, which frees 0.46 eV. Its luminescence isn't settled, since too much of its relaxation depends on how the final state lies in the supercell, so these numbers are only for information. The atoms then rearrange, by 22.5 amu^½ Å in mass-weighted distance, and give 0.23 eV to phonons, so the emission peaks at 0.24 eV. Of that relaxation, 0.04 eV is the correction for the cell's size, mostly for the ions' polarisation beyond it. The motion and its forces are only those within the cell. An atom moves by 1.5 Å or more, even to the nearest copy of the final structure. By the forces that set off that motion, the phonons' mean energy is 9 meV, and so the Huang–Rhys factor is 25. That makes the band 0.11 eV wide at half its height in the cold, and 0.26 eV at 300 K. The two states' parabolas cross 0.06 eV up, which is the classical barrier to capture without light. Any error in HSE06's gap passes into these energies. The two charges' structures weren't found in matching places and orientations, and copies that are alike in the crystal can differ in energy in this supercell at its one k-point. So the final state was relaxed again from its copy nearest the initial structure, and ended 0.08 eV higher. The relaxation above is to the state as first found, and is unsure by at least that difference, which is 34% of it. This capture is at the level (0/−1), 0.46 eV above the valence-band top and 0.40 eV below the conduction-band bottom. That isn't among the levels above, since the state at a charge of 0 misses being stable by 0.07 eV where it comes nearest. In that state, with one unpaired electron and 44% of the atoms' spin on one As, it has 2 Te at 2.57 to 3.09 Å and 1 Bi at 2.75 Å, and one Te atom has moved 0.9 Å away from it.", "The search stops at a charge of +3, though the defect may have more electrons to lose. So a level may be missing where the Fermi level is low."], "on DD-RSH-CAM": ["Our DFT code then relaxed the perfect cell and seven of the defect's structures in DD-RSH-CAM, on the same lattice but without dispersion forces. The perfect cell's atoms hardly moved. The valence-band top and the gap of 0.70 eV are DD-RSH-CAM's by our DFT code for the crystal's own cell, whose atoms were relaxed likewise, but on a k-mesh and with its symmetry kept. That hardly changed the gap. DD-RSH-CAM's share of exact exchange falls from 100% at short range to 4% at long range, which is the inverse of the crystal's electronic permittivity, and is half way between at 0.4 Å.", "At each structure's end our DFT code searched for a lower electronic state, with the net spin free. The atoms were held in that search, so it can miss a state that is lower only once they have moved. For the states that count it found none more than 0.03 eV lower.", "With r²SCAN+rVV10, VASP also relaxed the states that are stable or nearly so in a larger supercell, of 95 atoms whose images lie 15.2 Å apart, and corrected them likewise. That changed their energies by +0.02 eV at +3, −0.11 eV at +2, +0.04 eV at +1, −0.08 eV at 0 and −0.21 eV at −1. In that cell they and the perfect crystal were last relaxed with four k-points in place of one, which by itself changed their energies by up to 0.21 eV. DD-RSH-CAM wasn't run in that cell, and its energies at those charges are given the same changes. Any other charge takes the change of the nearest one that was repeated.", "As the Fermi level rises through the gap, the defect's charge goes from +3 to −1. (+3/−1) lies 0.42 eV above the valence-band top and 0.27 eV below the conduction-band bottom. It takes more than one electron at once, but there the charge +2 lies 0.07 eV higher, +1 lies 0.01 eV higher and 0 lies 0.06 eV higher, so near that a negative U isn't shown.", "Counting from the valence-band top, the study from r²SCAN+rVV10's energies, in HSE06's gap of 0.8 eV, has (+3/−1) at 0.54 eV. That puts (+3/−1) 0.30 eV below HSE06's conduction-band bottom.", "At a charge of −1, it has 1 Te at 2.53 Å and 2 Bi at 2.77 Å, and one Te atom has moved 1.1 Å away from it, and two Te have formed a bond of 3.26 Å. At a charge of +3, it has 6 Te at 2.88 to 2.92 Å and 2 Bi at 3.50 Å.", "At a charge of +1 it can rearrange, but the best such structure that was found misses being stable by 0.01 eV where it comes nearest: it has 4 Te at 2.59 to 3.12 Å and 1 Bi at 2.84 Å, and one Te atom has moved 0.8 Å away from it.", "The defect's own relaxation in DD-RSH-CAM gained 0.01 eV at +3, 0.01 eV at +2, 0.01 eV at +1, 0.01 eV at 0, 0.01 eV at −1 and 0.01 eV at −3.", "The following capture's numbers are only for information, and aren't settled, since one of its two states isn't counted as stable. At a charge of −1 the defect can capture a hole from the valence-band top, which frees 0.36 eV. Its luminescence isn't settled, since too much of its relaxation depends on how the final state lies in the supercell, so these numbers are only for information. The atoms then rearrange, by 22.6 amu^½ Å in mass-weighted distance, and give 0.20 eV to phonons, so the emission peaks at 0.16 eV. Of that relaxation, 0.04 eV is the correction for the cell's size, mostly for the ions' polarisation beyond it. The motion and its forces are only those within the cell. An atom moves by 1.5 Å or more, even to the nearest copy of the final structure. By the forces that set off that motion, the phonons' mean energy is 9 meV, and so the Huang–Rhys factor is 23. That makes the band 0.10 eV wide at half its height in the cold, and 0.24 eV at 300 K. The two states' parabolas cross 0.03 eV up, which is the classical barrier to capture without light. Any error in DD-RSH-CAM's gap passes into these energies. The two charges' structures weren't found in matching places and orientations, and copies that are alike in the crystal can differ in energy in this supercell at its one k-point. So the final state was relaxed again from its copy nearest the initial structure, and ended 0.08 eV higher. The relaxation above is to the state as first found, and is unsure by at least that difference, which is 40% of it. This capture is at the level (0/−1), 0.36 eV above the valence-band top and 0.33 eV below the conduction-band bottom. That isn't among the levels above, since the state at a charge of 0 misses being stable by 0.06 eV where it comes nearest. In that state, with one unpaired electron and 40% of the atoms' spin on one As, it has 2 Te at 2.57 to 3.07 Å and 1 Bi at 2.76 Å, and one Te atom has moved 0.9 Å away from it.", "The search stops at a charge of +3, though the defect may have more electrons to lose. So a level may be missing where the Fermi level is low."]}, "run_times": ["HSE06 single point, with a search for lower states, in our DFT code, 2 runs (50 to 51 atoms): 195 to 815 s each on 8 vCPUs (AMD EPYC, Intel Xeon).", "HSE06 relaxation, with a search for lower states, in our DFT code (50 atoms): 16 s on one H200.", "HSE06 band edges of the host in our DFT code, 2 runs (5 atoms): 8 to 13 s each on 16 vCPUs (AMD EPYC, Intel Xeon).", "HSE06 relaxation of the host's own cell in our DFT code (5 atoms): 56 s on 8 vCPUs (Intel Xeon).", "HSE06 relaxation, with a search for lower states, in our DFT code, 8 runs (51 atoms): 336 to 1,204 s each on 8 vCPUs (AMD EPYC, Intel Xeon).", "DD-RSH-CAM single point, with a search for lower states, in our DFT code, 2 runs (50 to 51 atoms): 228 to 397 s each on 8 vCPUs (AMD EPYC).", "DD-RSH-CAM relaxation, with a search for lower states, in our DFT code, 9 runs (50 to 51 atoms): 136 to 2,041 s each on 8 vCPUs (AMD EPYC, Intel Xeon).", "DD-RSH-CAM band edges of the host in our DFT code (5 atoms): 8 s on 16 vCPUs (AMD EPYC).", "DD-RSH-CAM relaxation of the host's own cell in our DFT code (5 atoms): 15 s on 8 vCPUs (AMD EPYC).", "HSE06 single point of a reference in our DFT code (2 atoms): 28 s on 8 vCPUs (AMD EPYC).", "r²SCAN+rVV10 single point, with a search for lower states, in our DFT code, 3 runs (50 to 51 atoms): 59 to 145 s each on 8 vCPUs (AMD EPYC, Intel Xeon).", "r²SCAN+rVV10 single point of a reference in our DFT code (2 atoms): 8 s on 8 vCPUs (Intel Xeon)."]}